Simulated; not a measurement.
{"formula": "TlIn2GaBr4", "space_group": "P2/m", "property": "refractive index and optical absorption", "method": {"name": "r²SCAN+rVV10 by independent particles, moved to HSE06's gap, without excitons, local fields, phonons or spin–orbit coupling", "program": "dft", "known_error": "In our tests on 54 crystals with direct gaps over 1.2 eV, it missed the refractive index measured below the gap by 3% on average, while Abbe numbers were about a quarter too high, and absorption near the edge was often only half the measured."}, "notes": ["If p, d or f levels of Tl form a band edge, spin–orbit coupling mixes them, which can brighten a weak or forbidden transition, though not one that parity forbids.", "The onsets share the error of HSE06's gap. In our tests on 31 oxides and halides of Zn, Cd, Ga, In, Ge, Sn or Sb, HSE06's gap was nearly always narrower than the measured one, by 0.55 eV on average.", "In our tests on five halides of Tl or Pb, HSE06's gap with the coupling was 0.4 to 1.0 eV narrower than the measured one.", "Coordinates of k are in the reciprocal axes of the conventional cell.", "The remaining notes are on the crystal's structure and ground state.", "Without spin–orbit coupling, the gap in r²SCAN+rVV10 of a halide of Tl or Pb is typically about 10% too narrow."], "caution": "Some of these results are doubtful; see the notes after them.", "structure": {"cell": {"a": 7.931, "b": 4.568, "c": 7.967, "beta": 109.27}, "sites": [["Tl", "1a", 0, 0, 0], ["In", "1f", 0, 0.5, 0.5], ["In", "1g", 0.5, 0, 0.5], ["Ga", "1e", 0.5, 0.5, 0], ["Br", "2m", 0.2622, 0, 0.7604], ["Br", "2n", 0.258, 0.5, 0.2457]], "relaxed_in": "r²SCAN+rVV10", "starting_structure": "a calculated one from the Alexandria database"}, "values": {"refractive_index_at_long_wavelengths": 2.41, "electronic_permittivity": 5.79, "refractive_index_at_589_nm": 2.73, "refractive_index_at_589_nm_by_polarisation": {"along b": 2.72, "at 32° from a": 2.73, "at 13° from c": 2.74}, "birefringence_at_long_wavelengths": 0.004, "birefringence_at_589_nm": 0.017, "abbe_number": null, "onset_of_direct_absorption_at_1_per_μm_eV": 1.93, "onset_above_band_gap_eV": 0.17, "onset_of_direct_absorption_at_10_per_μm_eV": 2.93, "direct_absorption_at_589_nm_per_μm": 2.8, "efficiency_of_an_ideal_solar_cell_0.5_μm_thick_by_direct_absorption_percent": 22.3}, "ground_state": {"method": "r²SCAN+rVV10", "program": "dft", "energy_above_hull_meV_per_atom": 111, "magnetic_order": "none"}, "notes_on_the_results": {"notes": ["Every transition is moved up by 0.41 eV, which makes the least direct gap 1.77 eV, as in HSE06. That is also its band gap.", "The transition across r²SCAN+rVV10's least direct gap, at the zone-boundary point k = (0.5, 0.5, −0.5), is weak: its Kane energy 2|p|²/m is 0.36 eV, as a mean over polarisations. The first transition at that point whose mean Kane energy is 1 eV or more lies 0.18 eV higher.", "The polarisations' onsets lie close together: their spread, from where one reaches 1 per μm to where all do, is 0.05 eV.", "Up to 9 eV, the mean ε₂, smoothed by 0.1 eV, has a peak of 11 at 5.2 eV.", "Light of 589 nm lies above the direct gap, so the index there is the real part of a complex one, which we haven't tested and which can change fast with the wavelength. The mean index rises by 0.1030 from 656 to 486 nm, for an Abbe number of 16.8, which doesn't count, since the crystal absorbs at or near those wavelengths.", "Sunlight (AM1.5G) offers 20.6 mA/cm² above the band gap of 1.77 eV, of which a film 500 nm thick on a mirror, with no reflection at its front, absorbs 16.6. With only the radiative loss of a perfect absorber with that gap, a film's efficiency would be 22.3%.", "Spin–orbit coupling, which is left out, narrows the least direct gap by 0.10 eV, and may move the onsets by as much."]}, "run_times": {"this_property": ["HSE06 single point with band energies (8 atoms, 54 k-points, bands at 1 k-point): 23 s on 16 vCPUs (Intel Xeon).", "r²SCAN+rVV10 single point with independent-particle optics (8 atoms, 54 k-points, 88 bands, k·p interpolation between the k-points): 57 s on 4 vCPUs (Intel Xeon).", "r²SCAN+rVV10 single point with independent-particle optics (8 atoms, 54 k-points, 1 k-point for the optics, 14 empty bands): 33 s on 4 vCPUs (Intel Xeon).", "Together these used 12 vCPU-minutes."]}}